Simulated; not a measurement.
{"formula": "VMn2As", "space_group": "Fm-3m", "property": "magnetic moments under pressure", "method": {"name": "r²SCAN, from cells of slightly less and more volume with the shape and atoms relaxed, at 0 K", "program": "dft", "known_error": "In our tests of r²SCAN on three strongly magnetic metals, the net moment's fall with pressure was within 12% of the measured one in two of them, but three times too small in YFe₂, and in 29 crystals whose d ln m/d ln V was 1 or more, another meta-GGA found no magnetic order in half, and typically differed by a factor of two in the rest."}, "notes": ["r²SCAN can give V, Cr or Mn moments that are too large, or that the real metal lacks, and may then make it far too soft. In one test, on ten metals in which a third or more of the atoms were of those elements and had at least 1 μB, three bulk moduli were 24 to 43% below the measured ones, and the rest within 18%.", "The remaining notes are on the crystal's structure and ground state.", "r²SCAN can give a metal moments that are too large, or that the real one lacks, and can choose the wrong order.", "r²SCAN's large moments on Mn made several metals' volumes over 5% too large in our tests."], "caution": "Some of these results are doubtful; see the notes after them.", "structure": {"cell": {"a": 6.112}, "sites": [["V", "4a", 0, 0, 0], ["Mn", "8c", 0.25, 0.25, 0.25], ["As", "4b", 0.5, 0.5, 0.5]], "relaxed_in": "r²SCAN", "starting_structure": "a calculated one from the Alexandria database"}, "values": {"log_moment_slope_with_log_volume": 1.21, "hydrostatic_bulk_modulus_GPa": 59.7}, "ground_state": {"method": "r²SCAN", "program": "dft", "energy_above_hull_meV_per_atom": 273, "magnetic_order": "ferrimagnetic"}, "notes_on_the_results": {"notes": ["With 2% less and more volume (steps of 0.02 in ln V), and the shape and atoms relaxed, in the same magnetic order, the pressure changes by +1.20 and −1.18 GPa, which is a bulk modulus of 59.7 GPa.", "The integral of the spin density's size, which is 2.49 μB per atom, changes by −2.52% when squeezed and by +2.31% when stretched, so d ln m/d ln V is 1.21. The net moment changes by −0.019 and +0.023 μB per formula unit.", "Its elastic constants didn't settle whether the structure is mechanically stable, and these results are for it with its symmetry kept."]}, "run_times": {"this_property": ["r²SCAN relaxation in a fixed cell, 3 runs (4 atoms, 15×15×15 k-mesh, spin-polarised, 1 step): 5 to 7 s each on 16 vCPUs (Intel Xeon), summing to 18 s."]}}